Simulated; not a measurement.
{"formula": "YbHgPb", "space_group": "P6_3/mmc", "property": "electron–phonon coupling and superconductivity", "method": {"name": "An attempt at harmonic phonons and their coupling to the electrons by linear response in PBEsol, with spin–orbit coupling", "program": "dft", "known_error": "In our tests on 11 heavy superconductors it gave 0.4 to 3.4 times the measured transition temperatures, and typically 0.8 times, but no crystal in those tests has f electrons among its bands."}, "notes": ["The second relaxation has no spin–orbit coupling.", "It's in PBEsol since we don't run r²SCAN's linear response with spin–orbit coupling.", "The remaining notes are on the crystal's structure and ground state.", "A real form can lie above another if it is made at high pressure or temperature. DFT can also misrank two forms, as r²SCAN puts rutile above anatase, and hcp Co above bcc.", "r²SCAN binds trivalent Yb too weakly, by about 0.6 eV for each Yb atom beyond its usual error, and divalent YbCl₂ by 0.4, in our tests against measurement. It also puts Yb's filled 4f levels too high, which narrows the gap of a compound of divalent Yb or closes it."], "caution": "The crystal's structure or ground state is in some doubt; see the notes after the results.", "structure": {"cell": {"a": 5.083, "c": 7.201}, "sites": [["Yb", "2a", 0, 0, 0], ["Hg", "2c", "1/3", "2/3", 0.25], ["Pb", "2d", "1/3", "2/3", 0.75]], "relaxed_in": "r²SCAN", "starting_structure": "a calculated one from the Materials Project"}, "values": {"electron_phonon_coupling_lambda": null, "superconducting_temperature_K": null}, "ground_state": {"method": "r²SCAN", "program": "dft", "energy_above_hull_meV_per_atom": 111, "magnetic_order": "none"}, "notes_on_the_results": {"notes": ["No value is given. In PBEsol it has an imaginary harmonic phonon, of 5.8i meV at Γ. The crystal may distort, or be held by its atoms' own motion, or the functional may be wrong. In that phonon, Hg has 59% of the atoms' mean square displacement and Pb 39%. That displacement is 100% along c. Of the mean square motion between Hg and its nearest neighbours (Pb), nearly all is across the bonds. For the linear response, the crystal was first relaxed again in PBEsol, where its volume is 3.9% smaller and its cell's proportions change by 5%. PBEsol treats the f electrons of Yb as ordinary band electrons, which is wrong where they are nearly localised.", "The remaining notes are on the crystal's structure and ground state.", "Another structure of this formula, one built by analogy with a form of EuHgPb, in space group P6_3mc, lies 77 meV per atom below the crystal.", "Spin–orbit coupling takes the ground state's density of states at the Fermi level from 0.74 to 1.58 per eV per atom. So large a change may come from a sharp peak, and is then unreliable."]}, "run_times": {"this_property": ["PBEsol single point, 2 runs (6 atoms): 7 s (100 k-points) and 20 s (700 k-points) on 4 vCPUs (Intel Xeon).", "PBEsol relaxation (6 atoms, 320 k-points, 6 steps): 17 s on 4 vCPUs (Intel Xeon).", "PBEsol+SOC DFPT electron–phonon coupling with its ground state, Boltzmann resistivity and Eliashberg equations, stopped early after an imaginary phonon (6 atoms, 144 k-points, 18-point q-mesh): 6.9 min on 60 vCPUs (Intel Xeon).", "Together these used 6.9 vCPU-hours."]}}